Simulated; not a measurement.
{"formula": "LiPrSn", "space_group": "P6_3mc", "property": "plasma frequency and Fermi velocity", "method": {"name": "r²SCAN", "program": "Our DFT code and BoltzTraP2 26.3.1", "known_error": "In our tests on 28 metals, its plasma frequencies missed the measured ones by 13% in the median and were mostly too high, most of all in the magnets Fe and FeSn, at 1.7 and 2.6 times the measured."}, "notes": ["BoltzTraP2 interpolated the bands from 3528 irreducible k-points. The sums over the Fermi surface are at 300 K, without spin–orbit coupling. The plasma frequency is Drude's, unscreened. All electrons are taken to have one mean free path λ, which isn't calculated. Correlations that make electrons heavier are left out.", "The remaining notes are on the crystal's structure and ground state.", "Pr is calculated as trivalent, with its 4f electrons held in the core, so their moment and levels are left out. Its PAW file is pslibrary's, regenerated with an added f projector that was set by agreement with VASP.", "The ground state's values with spin–orbit coupling are our DFT code's without it, plus the changes that VASP finds in r²SCAN, since our DFT code can't add it with our PAW files that hold 4f electrons in the core."], "caution": "The crystal's structure or ground state is in some doubt; see the notes after the results.", "structure": {"cell": {"a": 9.56, "c": 7.826}, "sites": [["Li", "2b", "1/3", "2/3", 0], ["Li", "6c", 0.1667, 0.8333, 0.3947], ["Pr", "2a", 0, 0, 0.1788], ["Pr", "6c", 0.4898, 0.5102, 0.6837], ["Sn", "2b", "1/3", "2/3", 0.4157], ["Sn", "6c", 0.1667, 0.8333, 0.9476]], "relaxed_in": "r²SCAN", "starting_structure": "a calculated one from the Materials Project"}, "values": {"plasma_frequency_eV": 1.57, "rms_fermi_velocity_1e5_m_per_s": 3.57, "resistivity_times_mean_free_path_1e-16_ohm_m2": 77.8, "lowest_plasma_frequency_eV": 1.38, "highest_plasma_frequency_eV": 1.66, "resistivity_times_mean_free_path_along_best_axis_1e-16_ohm_m2": 72.7, "resistivity_times_mean_free_path_along_worst_axis_1e-16_ohm_m2": 90.6}, "ground_state": {"method": "r²SCAN", "program": "our DFT code", "energy_above_hull_meV_per_atom": 0, "magnetic_order_without_4f_moments": "none"}, "notes_on_the_results": {"notes": ["The plasma frequency is 1.66 eV in the ab plane and 1.38 along c, with a root mean square of 1.57. On their own k-mesh, these sums have 0.19 states per eV and atom at the Fermi level.", "The resistivity times λ is 72.7 × 10⁻¹⁶ Ω m² in the ab plane and 90.6 along c, with a harmonic mean of 77.8.", "The remaining notes are on the crystal's structure and ground state.", "Only estimates put some other structures of this formula higher, so one may still be lower. They rest partly on a stored DFT result in VASP's r²SCAN, shifted by a fit to the scale of our DFT code's r²SCAN, and partly on a structure that a learned potential relaxed, and DFT didn't.", "The ground state's bands, in r²SCAN, touch or overlap only slightly, and that functional can close a real gap."]}, "run_times": {"this_property": ["Our DFT code, r²SCAN single point with band energies, 15 runs (24 atoms, 80 k-points): from 19 s (bands at 20 k-points) to 4.3 min (bands at 1,176 k-points) on 16 vCPUs (AMD EPYC), summing to 31 min.", "BoltzTraP2, band interpolation and Boltzmann transport, 6 runs (24 atoms, 6 bands): from 2 s (20 irreducible k-points) to 18 s (1,275 irreducible k-points) on 4 vCPUs (AMD EPYC), summing to 33 s.", "BoltzTraP2, band interpolation and Boltzmann transport (24 atoms, 6 bands, 3,528 irreducible k-points): 84 s on 32 vCPUs (AMD EPYC).", "Together these used 9.0 vCPU-hours."]}}